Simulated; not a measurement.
{"step": "CH2CHCH2* → CH2CCH2* + H*", "covered_by": "Si*, 3 in the cell, or 2.6 a nm²", "face": "NiSi₂(111)", "about": "Part of a network of reactions for the thermal atomic layer deposition of NiSi2 on itself. The slab was cut from the crystal at rev-vdW-DF2's lattice (a = 5.437 Å), and is 10.9 Å thick, with its lowest 50% of atoms held and Si outermost. In rev-vdW-DF2 it had the lowest surface energy of 18 endings of 9 low-index faces that aren't polar, each in its smallest cell, at chemical potentials midway between those of the film's equilibria with its two neighbouring solids. In rev-vdW-DF2's tests of this slab with Cl, CO and an adatom, a finer k-mesh than the energies' moved an energy of adsorption by up to 0.02 eV (2.5%), a wider cell (where the site was the same) by 0.009 eV (1.1%), and more held layers by 0.01 eV (1.2%), where the percentages are of those energies' mean size.", "method": "Plane-wave PAW DFT in our DFT code. rev-vdW-DF2 made the structures and vibrations, from starts that learned potentials proposed, and r²SCAN+rVV10, optB88-vdW and RPBE are single points on those structures. optB88-vdW is close kin to rev-vdW-DF2, so their agreement shows little. RPBE has no dispersion, so it binds large fragments too weakly, to the slab and to each other. A star marks what is adsorbed. Energies are electronic, with no zero-point energy unless they say so. PET-MAD ran with D3 dispersion. The slab is Ni36Si72, with its lowest 54 atoms held, in a cell of 1.15 nm² by 27.5 Å, with a dipole correction. Its k-mesh is 2×2 shifted for structures and 3×3 shifted for energies, which are extrapolated from a Gaussian smearing of 0.2 eV. Each energy had a search for lower electronic states. rev-vdW-DF2's also tested for a magnet, and the other methods have spin only where it found one. In a bond or a structure the slab's atoms are marked (s) and the layer's (l), and z is from the slab's highest atom under the layer alone. Atoms count as bonded within 1.22 times the sum of their covalent radii plus 0.1 Å, and hollows of different stacking aren't told apart. Wavenumbers are with the slab held still, so by the reduced mass the stretch of a bond to one of its atoms is too low, by up to about half where that atom is much the lighter. The layer is held still too, so the stretch of a heavy atom's bond to one of its light atoms can be several times too low. The layer serves as the surface. Its atoms stay near their places in the lowest arrangement found in which all touch the slab, and none of the slab's moves by over about 1.8 Å. Each energy is taken against that layer alone. Whatever the equation names is added to the whole layer. Whether such a layer would form, or last at a process's temperature, isn't tested here. Each reactant and product is at its lowest found, in a cell of its own with the whole layer.", "the_layer_alone_in_rev-vdW-DF2": {"copies_by_their_bonds": {"Si to 1 Ni and 3 Si": 3}}, "search": "The learned potential PET-MAD began 18 scans and 40 guesses with the bonds half made, and refined the lowest. DFT tried 3 of its lowest paths, and a lower one may exist. Moves between sites are taken to be faster than the step.", "known_errors": ["Against 15 barriers of small molecules on Ru, Rh, Ir and NiAl, derived from measurements (three are those of functionals that match molecular beams, one of them RPBE), the mean absolute error was 0.41 eV (46% of the mean size) in rev-vdW-DF2, 0.50 (55%) in r²SCAN+rVV10, 0.35 (39%) in optB88-vdW and 0.16 (18%) in RPBE. On average rev-vdW-DF2 put the 7 from the gas 0.56 eV (77%) too low, the 5 splittings on the surface 0.29 eV (31%) too low and the 3 recombinations 0.28 eV (22%) too high. In rev-vdW-DF2, 29 differences between them of over 0.2 eV (0.87 on average) were 58% off, and 86% had the right sign. So rev-vdW-DF2 missed our pass mark (0.2 eV and 25%, with differences under 50% off and 85% right in sign). RPBE met it. Trends between faces are barely tested. No measured case had a halogen, a precursor or a large ligand, or was on Mo or a silicide.", "That check is of clean faces. Among spectators only two values were checked, water's binding among O on Ru and CO's barrier to burning among O on Rh (with 0.44 of a layer, against the measured 0.5), and the mean absolute error was 0.18 eV (20% of the mean size) in rev-vdW-DF2, 0.33 (37%) in r²SCAN+rVV10, 0.18 (21%) in optB88-vdW and 0.27 (30%) in RPBE. These are too few for a pass.", "A lower arrangement may exist. A fragment that is no step's reactant has seldom had such a start.", "Of 161 random states and tops on covered faces, a search twice as long from another seed found one lower by over 0.1 eV for 29 (18%), by 1.12 eV at most, and only a higher one for 25. It found one for 1 of the 2 that had none.", "In 14 random cases with no spin in the narrower cells, VASP's r²SCAN+rVV10 gave the saddles' heights over their two ends within 0.008 eV of this program's on average (1.0% of their mean size), and 0.04 eV at worst."], "outcome": "The top is a saddle that was converged on DFT's forces, with a negative curvature along its mode. DFT relaxations from its two sides gave the structures before and after it. Those could stop at 0.05 eV/Å, so either may be a shelf and no true minimum.", "top_above_the_reactants_eV": {"covered": {"rev-vdW-DF2": 1.52, "r²SCAN+rVV10": 1.52, "optB88-vdW": 1.63, "RPBE": 1.44, "range": "0.19 eV, 12% of their mean size (0.11 eV without RPBE)"}, "clean": {"rev-vdW-DF2": 1.29, "r²SCAN+rVV10": 1.21, "optB88-vdW": 1.4, "RPBE": 1.42}}, "top_above_the_products_eV": {"covered": {"rev-vdW-DF2": 1.52, "r²SCAN+rVV10": 1.68, "optB88-vdW": 1.62, "RPBE": 1.55, "range": "0.16 eV, 10% of their mean size (0.16 eV without RPBE)"}, "clean": {"rev-vdW-DF2": 1.1, "r²SCAN+rVV10": 1.16, "optB88-vdW": 1.17, "RPBE": 1.13}}, "reaction_energy_eV": {"covered": {"rev-vdW-DF2": 0.0, "r²SCAN+rVV10": -0.16, "optB88-vdW": 0.01, "RPBE": -0.1, "range": "0.17 eV, of values near zero (0.17 eV without RPBE)", "signs": "too near zero to tell"}, "clean": {"rev-vdW-DF2": 0.18, "r²SCAN+rVV10": 0.05, "optB88-vdW": 0.23, "RPBE": 0.29}}, "rise_of_the_top_from_the_clean_face_eV": {"rev-vdW-DF2": 0.34, "r²SCAN+rVV10": 0.3, "optB88-vdW": 0.41, "RPBE": 0.24, "range": "0.17 eV, 53% of their mean size (0.11 eV without RPBE)", "signs": "agree"}, "rates": {"about": "By transition-state theory, at kT/h over the highest in free energy of the top and the two sides, with no tunnelling, diffusion or count of equivalent paths. Where two fragments meet, a constant is per site, and is to be multiplied by both coverages. The adsorbate's atoms vibrate harmonically on a rigid slab, with imaginary modes and those under 50 cm⁻¹ raised to that, which understates the entropy of what is loosely bound. They leave out the layer's own vibrations and the entropy of its arrangements.", "°C": [200, 300, 400], "forward": {"rev-vdW-DF2_zero_point_change_to_the_top_eV": -0.22, "rev-vdW-DF2_prefactor_over_the_top_at_300_°C_per_s": "4.0e+13", "log10_rate_constant_per_s": {"rev-vdW-DF2": [-0.4, 2.2, 4.0], "r²SCAN+rVV10": [-0.3, 2.2, 4.0], "optB88-vdW": [-1.6, 1.2, 3.2], "RPBE": [0.4, 2.8, 4.6], "range": [2.0, 1.6, 1.4], "range_without_RPBE": [1.3, 1.0, 0.8]}}, "backward": {"rev-vdW-DF2_zero_point_change_to_the_top_eV": -0.11, "rev-vdW-DF2_prefactor_over_the_top_at_300_°C_per_s": "7.2e+12", "log10_rate_constant_per_s": {"rev-vdW-DF2": [-2.3, 0.4, 2.3], "r²SCAN+rVV10": [-3.9, -0.9, 1.2], "optB88-vdW": [-3.3, -0.4, 1.6], "RPBE": [-2.5, 0.2, 2.1], "range": [1.6, 1.3, 1.1], "range_without_RPBE": [1.6, 1.3, 1.1]}}}, "in_rev-vdW-DF2": {"apart": {"CH2CHCH2*": "C to 1 Si (×3)", "CH2CCH2*": "C to 1 Si (×2)", "H*": "H to 1 Si"}, "along_the_path": {"before": {"eV_against_the_top_on_the_structures_mesh": -1.42, "parting_C4–H5_Å": 1.1, "bonded": "C to 1 Si (×2)"}, "top": {"eV_against_the_top_on_the_structures_mesh": 0.0, "parting_C4–H5_Å": 1.42, "bonded": "C to 1 Si (×2)"}, "after": {"eV_against_the_top_on_the_structures_mesh": -1.24, "parting_C4–H5_Å": 3.25, "bonded": "C to 1 Si (×2); H to 1 Si"}}, "at_the_top": {"bonds_to_the_slab_Å": {"C1–Si(s)": [1.93], "C4–Si(l)": [1.96]}, "own_bonds_Å": {"C1–H2": 1.1, "C1–H3": 1.1, "C1–C4": 1.53, "C4–C6": 1.38, "C6–H7": 1.09, "C6–H8": 1.09}, "bader_charge_e": -1.15, "bader_charges_e": {"C1": -0.62, "H2": 0.03, "H3": 0.03, "C4": -0.61, "H5": -0.03, "C6": -0.04, "H7": 0.04, "H8": 0.04}, "work_function_eV": {"the_layer_alone": 5.08, "with_it": 4.46}, "wavenumbers_cm-1": "1036i 114 135 191 293 351 450 503 603 679 790 867 891 907 1074 1109 1144 1331 1366 1480 2913 2965 3027 3115", "structure_Å": "C1 0.00 0.00 1.55; H2 1.01 0.08 1.99; H3 -0.41 -0.98 1.86; C4 -0.93 1.10 2.08; H5 -0.42 2.35 1.65; C6 -1.09 1.20 3.45; H7 -0.46 0.63 4.15; H8 -1.79 1.90 3.89; Si(s) 0.21 -0.15 -0.37; Si(l) -2.50 1.42 0.98"}}, "doubts": ["Some of these results are doubtful; see the notes after them."], "notes_on_the_results": {"doubts": ["CH2CCH2* moves an atom of the slab or the layer by 1.0 Å, so it doesn't simply lie on the face as that was cut.", "The top moves an atom of the slab or the layer by 1.04 Å, so it doesn't simply lie on the face as that was cut."]}, "run_times": ["a search for a fragment's layers with the learned potential PET-MAD (129 atoms): 3,088 s on 16 vCPUs (AMD EPYC).", "anneals by molecular dynamics, and relaxations with a learned potential, and not DFT (111 atoms): 135 s on one shared H100.", "relaxations with a learned potential, and not DFT (111 atoms): 1 s on one shared H100.", "rev-vdW-DF2 relaxation of a slab in our DFT code, 4 runs (111 atoms): 56 to 282 s each on 16 vCPUs (AMD EPYC, Intel Xeon).", "rev-vdW-DF2 single point on a slab in our DFT code, with a search for lower electronic states, 3 runs (111 to 119 atoms): 23 to 450 s each on 16 vCPUs (AMD EPYC).", "a search for a fragment's poses with the learned potential PET-MAD (119 atoms): 928 s on 16 vCPUs (Intel Xeon).", "a search for a step's saddles with the learned potential PET-MAD (119 atoms): 2,385 s on 16 vCPUs (AMD EPYC).", "rev-vdW-DF2 search for a saddle and its ends in our DFT code, with the learned potential PET-MAD choosing the steps (119 atoms): 2,396 s on 16 vCPUs (Intel Xeon).", "r²SCAN+rVV10 single point on a slab in our DFT code, with a search for lower electronic states, 2 runs (111 to 119 atoms): 289 to 360 s each on 16 vCPUs (AMD EPYC, Intel Xeon).", "optB88-vdW single point on a slab in our DFT code, with a search for lower electronic states, 2 runs (111 to 119 atoms): 70 to 98 s each on 16 vCPUs (AMD EPYC, Intel Xeon).", "RPBE single point on a slab in our DFT code, with a search for lower electronic states, 2 runs (111 to 119 atoms): 87 to 94 s each on 16 vCPUs (AMD EPYC, Intel Xeon).", "rev-vdW-DF2 force constants of an adsorbate by finite differences in our DFT code, 2 runs (119 atoms): 852 to 853 s each on 16 vCPUs (Intel Xeon)."]}